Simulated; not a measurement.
{"formula": "C18H34N4NiO14", "space_group": "P-1", "property": "relaxed structure and formation energy", "method": {"name": "r²SCAN+rVV10", "program": "dft", "known_error": "On molecular and organic crystals with hydrogen in our tests, none with a Hubbard U, it put 14 formation energies 0.1 eV per atom below their measured enthalpies, and made volumes 5% too small, on average. Its competing phases and elements may have used any of our builds. Put on one zero, their energies agreed within 0.13 meV per atom in nine of ten, but about one magnetic run in fifty ended in another state."}, "notes": ["The hull is built from a list of measured and predicted phases of these elements, in the same method. Most of those were relaxed by a learned potential and then loosely by DFT, which in a few left the potential's cell as it was.", "In our tests the cohesive energies of 22 transition metals missed by 0.4 eV per atom on average, and a compound carries its elements' errors in proportion.", "The formation energy leaves out zero-point energy, which matters with so much hydrogen, and in our tests those of compounds rich in N–H bonds lay 0.06 to 0.19 eV per atom below their measured enthalpies.", "The cohesive energy is relative to free atoms, and not to free molecules.", "An organic compound can lie far above the hull and still keep, since its bonds change only over high barriers.", "The groups are judged by their atoms' distances, and leave out bonds to metals.", "A label such as N1 counts that element's sites, in the structure's order.", "The formation energy is relative to N₂ molecules, H₂ molecules, ferromagnetic fcc Ni, graphite and O₂ molecules.", "Our list of phases has no other structure of this formula, so none was compared.", "Without a U, the gap in r²SCAN+rVV10 of a compound with moments on an open d shell can be several times too narrow.", "r²SCAN+rVV10 can choose the wrong magnetic order, or give one to a crystal that really has none."], "caution": "Some of these results are doubtful; see the notes after them.", "structure": {"cell": {"a": 7.137, "b": 8.861, "c": 10.448, "alpha": 94.79, "beta": 91.78, "gamma": 111.32}, "sites": [["N", "2i", 0.1824, 0.9502, 0.3724], ["N", "2i", 0.2599, 0.1882, 0.5077], ["H", "2i", 0.0716, 0.6766, 0.9105], ["H", "2i", 0.1068, 0.7389, 0.2512], ["H", "2i", 0.1455, 0.4995, 0.1297], ["H", "2i", 0.1563, 0.0113, 0.2977], ["H", "2i", 0.172, 0.5802, 0.424], ["H", "2i", 0.1657, 0.5863, 0.6854], ["H", "2i", 0.2441, 0.2485, 0.4306], ["H", "2i", 0.3108, 0.9023, 0.0162], ["H", "2i", 0.3236, 0.2533, 0.594], ["H", "2i", 0.3159, 0.0136, 0.6882], ["H", "2i", 0.3295, 0.7735, 0.7685], ["H", "2i", 0.3775, 0.0771, 0.9661], ["H", "2i", 0.3632, 0.6542, -0.0001], ["H", "2i", 0.381, 0.4035, 0.7932], ["H", "2i", 0.4217, 0.6624, 0.6547], ["H", "2i", 0.4537, 0.7238, 0.14], ["H", "2i", 0.4218, 0.5433, 0.2825], ["Ni", "1a", 0, 0, 0], ["C", "2i", 0.0931, 0.3706, 0.0963], ["C", "2i", 0.1553, 0.2806, 0.1972], ["C", "2i", 0.1563, 0.7908, 0.3494], ["C", "2i", 0.1598, 0.3453, 0.9625], ["C", "2i", 0.1902, 0.7067, 0.4451], ["C", "2i", 0.2399, 0.033, 0.4914], ["C", "2i", 0.2515, 0.7874, 0.5709], ["C", "2i", 0.2734, 0.9482, 0.5929], ["C", "2i", 0.294, 0.6984, 0.6764], ["O", "2i", 0.1055, 0.2025, 0.9072], ["O", "2i", 0.1252, 0.1311, 0.1724], ["O", "2i", 0.2317, 0.3606, 0.3033], ["O", "2i", 0.2642, 0.4693, 0.9101], ["O", "2i", 0.2662, 0.9707, 0.9635], ["O", "2i", 0.4108, 0.756, 0.059], ["O", "2i", 0.4652, 0.3605, 0.7384]], "relaxed_in": "r²SCAN+rVV10", "before_relaxation": {"source": "a measured one from the Crystallography Open Database", "space_group": "P-1", "cell": {"a": 7.428, "b": 8.964, "c": 10.512, "alpha": 94.67, "beta": 92.17, "gamma": 111.42}, "sites": [["N", "2i", 0.1778, 0.9539, 0.3709], ["N", "2i", 0.261, 0.1884, 0.5069], ["H", "2i", 0.0503, 0.663, 0.9096], ["H", "2i", 0.1058, 0.7424, 0.2623], ["H", "2i", 0.1484, 0.4868, 0.1259], ["H", "2i", 0.153, 0.003, 0.3126], ["H", "2i", 0.1722, 0.6021, 0.4204], ["H", "2i", 0.1809, 0.6037, 0.6764], ["H", "2i", 0.2359, 0.2371, 0.4429], ["H", "2i", 0.2821, 0.918, 0.0302], ["H", "2i", 0.3007, 0.242, 0.583], ["H", "2i", 0.311, 0.002, 0.6684], ["H", "2i", 0.3297, 0.7692, 0.749], ["H", "2i", 0.359, 0.062, 0.9777], ["H", "2i", 0.372, 0.674, 0.007], ["H", "2i", 0.389, 0.396, 0.7829], ["H", "2i", 0.4043, 0.6679, 0.6459], ["H", "2i", 0.449, 0.731, 0.122], ["H", "2i", 0.451, 0.558, 0.281], ["Ni", "1a", 0, 0, 0], ["C", "2i", 0.0925, 0.3702, 0.0968], ["C", "2i", 0.149, 0.2795, 0.1978], ["C", "2i", 0.1511, 0.7952, 0.3458], ["C", "2i", 0.1578, 0.3441, 0.9641], ["C", "2i", 0.1887, 0.712, 0.4389], ["C", "2i", 0.2389, 0.0344, 0.4885], ["C", "2i", 0.2527, 0.7904, 0.5641], ["C", "2i", 0.2755, 0.9489, 0.5876], ["C", "2i", 0.2956, 0.7, 0.6678], ["O", "2i", 0.1068, 0.202, 0.9105], ["O", "2i", 0.1095, 0.1293, 0.1743], ["O", "2i", 0.2306, 0.3587, 0.3015], ["O", "2i", 0.2559, 0.4663, 0.9115], ["O", "2i", 0.2629, 0.9748, 0.9755], ["O", "2i", 0.4141, 0.7576, 0.0561], ["O", "2i", 0.4606, 0.3637, 0.7391]]}}, "values": {"formation_energy_eV_per_atom": -0.598, "energy_above_hull_meV_per_atom": 92, "cohesive_energy_eV_per_atom": 4.57, "band_gap_eV": 2.98, "gap_is_direct": true, "least_direct_gap_eV": 2.98, "density_g_per_cm3": 1.6, "volume_Å3_per_atom": 8.62, "magnetic_order": "ferromagnetic", "kind_of_order_is_decided_in_this_method": false, "net_moment_μB_per_formula_unit": 2.0, "covalent_groups_of_non_metals_per_formula_unit": {"C6H9N2": 2, "C3H2O4": 2, "H2O": 6}, "dimensions_of_bonding": 0, "is_polar": false, "nearest_neighbours_Å": {"H–O": 0.98, "N–H": 1.03, "H–C": 1.08, "C–O": 1.26, "N–C": 1.33, "C–C": 1.36, "Ni–O": 2.02}, "neighbours": {"N1": "1 H at 1.04 Å and 2 C at 1.35 and 1.36 Å (C–N–C 122°)", "N2": "2 H at 1.03 Å (120° apart) and 1 C at 1.33 Å", "H1, H2, H3, H5, H6, H10, H11 and H15": "1 C at 1.08 to 1.09 Å", "H4 and H9": "1 N at 1.03 to 1.04 Å, facing 1 O at 1.78 to 1.81 Å (N–H···O 172 to 176°)", "H7": "1 N at 1.03 Å, facing 1 O at 1.74 Å (N–H···O 176°)", "H8": "1 O at 0.98 Å, facing 1 O at 1.77 Å (O–H···O 160°)", "H12, H13, H14, H16 and H17": "1 O at 0.98 to 0.99 Å, facing 1 O at 1.68 to 1.73 Å (O–H···O 167 to 174°)", "Ni": "6 O (2 at 2.02 and 4 at 2.05 Å) [NiO₆ octahedron, angles 86 to 94°]", "C1": "2 H at 1.09 Å (108° apart) and 2 C at 1.52 Å (C–C–C 115°)", "C2 and C4": "2 O at 1.26 to 1.27 Å (123° apart) and 1 C at 1.52 Å", "C3": "1 H at 1.08 Å, 1 N at 1.35 Å and 1 C at 1.36 Å (N–C–C 121°)", "C5 and C8": "1 H at 1.08 Å and 2 C at 1.36 to 1.42 Å (C–C–C 119 to 121°)", "C6": "2 N at 1.33 and 1.36 Å and 1 C at 1.41 Å", "C7": "3 C (1 at 1.37, 1 at 1.42 and 1 at 1.49 Å)", "C9": "3 H at 1.09 Å and 1 C at 1.49 Å", "O1 and O2": "1 C at 1.26 to 1.27 Å and 1 Ni at 2.02 to 2.05 Å (C–O–Ni 124°)", "O3 and O4": "1 C at 1.26 Å", "O5": "2 H at 0.98 Å (108° apart) and 1 Ni at 2.05 Å", "O6 and O7": "2 H at 0.98 to 0.99 Å (104 to 106° apart)"}, "lowest_mixture_of_other_formulas": [{"formula": "(NH4)2CO3·H2O", "space_group": "Pnma", "share_of_atoms": 0.359, "formation_energy_eV_per_atom": -0.855, "structure_is_from": "OQMD"}, {"formula": "H2O", "space_group": "R-3", "share_of_atoms": 0.296, "formation_energy_eV_per_atom": -1.067, "structure_is_from": "the Materials Project"}, {"formula": "C", "share_of_atoms": 0.232}, {"formula": "NH3·H2O", "space_group": "Pbca", "share_of_atoms": 0.099, "formation_energy_eV_per_atom": -0.675}, {"formula": "Ni", "share_of_atoms": 0.014}], "energy_above_that_mixture_meV_per_atom": 92}, "measured": ["Measured at 150 K: a = 7.428 Å, b = 8.964 Å, c = 10.512 Å, α = 94.67°, β = 92.17° and γ = 111.42° (Choudhury et al., Dalton Transactions, 2009; COD 7002285). The relaxed volume is 5.5% smaller. In the measured cell, the relaxed fractional coordinates put every atom but H within 0.14 Å of its measured place, and every H within 0.33 Å. A measured place of H is often rough, above all where it was found with X-rays, which hardly see H and put it too near the atom that it is bonded to."], "notes_on_the_results": {"notes": ["DFT reaches this structure both by itself and after a learned potential has taken the relaxation's first steps. No distortion of lower symmetry was looked for, except any that an order of spins or orbitals brings, so the crystal may be unstable against one.", "Another state ties with parallel spins, which are shown by convention.", "Its volume ends 6% smaller than in the measured structure from which it began. The calculation leaves out thermal and zero-point expansion.", "The strongest bonds, judged by their lengths, form separate NiH₈C₆O₁₀, C₆H₉N₂ and H₂O groups, and the shortest contact between those is H–O at 1.68 Å. Between atoms other than H it is O–O at 2.66 Å.", "The magnetic order is undecided, since the lowest states are too close to rank with confidence. The spins lie 7.1 Å or more apart and hardly couple, so they would be paramagnetic at all but the lowest temperatures.", "The band gap is direct, at the zone-boundary point k = (0.5, −0.5, 0). Both edges of the gap belong to the majority spin. The valence bands are as high at the zone-boundary point k = (0.5, −0.5, 0.5), to within 0.01 eV. Here k is in the reciprocal axes of the conventional cell."]}, "run_times": {"relaxation_and_ground_state": ["The learned potential PET-OMat, first guess at the structure, which DFT may not use (71 atoms): 30 s on 4 vCPUs (AMD EPYC).", "r²SCAN+rVV10 single point, 19 runs: from 11 s (71 atoms, 12 k-points, light settings) to 2.2 min (71 atoms, 90 k-points, spin-polarised) on 16 vCPUs (Intel Xeon), summing to 9.2 min.", "r²SCAN+rVV10 relaxation, 6 runs (spin-polarised): from 35 s (71 atoms, 24 k-points, 2 steps) to 1.8 min (142 atoms, 45 k-points, 2 steps) on 16 vCPUs (Intel Xeon), summing to 8.0 min.", "r²SCAN+rVV10 single point with band energies, 2 runs (71 atoms, 90 k-points, spin-polarised): 72 s (bands at 78 k-points) and 2.2 min (bands at 42 k-points) on 16 vCPUs.", "Together these used 5.5 vCPU-hours."]}}